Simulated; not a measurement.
{"formula": "YCrW2O8", "space_group": "P2/c", "property": "relaxed structure and formation energy", "method": {"name": "r²SCAN+U (U = 1 eV on Cr and 3 eV on W)", "program": "dft", "known_error": "On oxides and halides with a U in our tests, it missed measured formation enthalpies by 0.03 eV per atom and volumes by 1% on average. Its competing phases and elements may have used any of our builds. Put on one zero, their energies agreed within 0.13 meV per atom in nine of ten, but about one magnetic run in fifty ended in another state."}, "notes": ["A learned potential took the relaxation's first steps, and DFT finished it. No distortion of lower symmetry was looked for, except any that an order of spins or orbitals brings, so the crystal may be unstable against one.", "The values with spin–orbit coupling rest on a further run, with no atom moved and the spins started along c. All the others leave it out.", "The hull is built from a list of measured and predicted phases of these elements, in the same method. Most of those were relaxed by a learned potential and then loosely by DFT, which in a few left the potential's cell as it was.", "The energies of the metals with a U, and of O₂, F₂ and Cl₂, each have a shift that is fitted to measured formation enthalpies.", "A label such as O1 counts that element's sites, in the structure's order.", "The formation energy is relative to hcp Y (ferromagnetic in r²SCAN, unlike the real metal; the moments lower that metal by about 40 meV per Y atom), Cr's fitted energy, W's fitted energy and O₂'s fitted energy.", "The formation energy isn't corrected for spin–orbit coupling.", "The gap in r²SCAN+U may be too narrow, but a U on Mo or W can also open a gap in a crystal that is really a metal.", "The magnetic orders were compared without spin–orbit coupling, which is strong on W, and can change which is lowest.", "r²SCAN+U can choose the wrong magnetic order, or give one to a crystal that really has none."], "caution": "Some of these results are doubtful; see the notes after them.", "values": {"formation_energy_eV_per_atom": -2.544, "energy_above_hull_meV_per_atom": 82, "band_gap_eV": 0.71, "gap_is_direct": false, "least_direct_gap_eV": 0.78, "density_g_per_cm3": 7.5, "volume_Å3_per_atom": 11.74, "magnetic_order": "ferromagnetic", "kind_of_order_is_decided_in_this_method": true, "net_moment_μB_per_formula_unit": 5.0, "band_gap_with_spin_orbit_eV": 0.73, "dimensions_of_bonding": 3, "is_polar": false, "nearest_neighbours_Å": {"W–O": 1.86, "Cr–O": 1.97, "Y–O": 2.15}, "neighbours": {"Y": "6 O (2 at 2.15, 2 at 2.26 and 2 at 2.30 Å) [YO₆ octahedron, angles 76 to 114°]", "Cr": "6 O (2 at 1.97, 2 at 2.09 and 2 at 2.10 Å) [CrO₆ octahedron, angles 83 to 106°]", "W": "6 O at 1.86 to 2.10 Å [WO₆ octahedron, uneven bonds, angles 73 to 104°]", "O1": "2 W at 2.01 and 2.10 Å and 1 Cr at 2.09 Å", "O2 and O3": "1 W at 1.86 to 1.90 Å, 1 Cr at 1.97 to 2.10 Å and 1 Y at 2.26 to 2.30 Å", "O4": "2 W at 2.01 Å and 1 Y at 2.15 Å"}, "shortest_distances_of_other_pairs_Å": {"W–W": 3.18, "Y–Cr": 3.24, "Cr–W": 3.57, "Y–W": 3.61}, "lowest_mixture_of_other_formulas": [{"formula": "YCrWO6", "space_group": "Pna2_1", "share_of_atoms": 0.75, "formation_energy_eV_per_atom": -2.838, "structure_is_from": "OQMD"}, {"formula": "WO2", "space_group": "P4_2/mnm", "share_of_atoms": 0.25, "formation_energy_eV_per_atom": -1.988, "structure_is_from": "the Materials Project"}], "energy_above_that_mixture_meV_per_atom": 82}, "structure": {"cell": {"a": 5.201, "b": 5.598, "c": 10.793, "beta": 116.23}, "sites": [["Y", "2e", 0, 0.1704, 0.25], ["Cr", "2f", 0.5, 0.8261, 0.25], ["W", "4g", 0.2441, 0.3333, 0.9965], ["O", "4g", 0.1765, 0.3992, 0.616], ["O", "4g", 0.2555, 0.1082, 0.1252], ["O", "4g", 0.2773, 0.1474, 0.8565], ["O", "4g", 0.3288, 0.3802, 0.4083]], "relaxed_in": "r²SCAN+U (U = 1 eV on Cr and 3 eV on W)", "before_relaxation": {"source": "a calculated one from the Materials Project", "space_group": "P2/c", "cell": {"a": 5.306, "b": 5.731, "c": 10.903, "beta": 116.54}, "sites": [["Y", "2e", 0, 0.1623, 0.25], ["Cr", "2f", 0.5, 0.8325, 0.25], ["W", "4g", 0.2462, 0.339, 0.9973], ["O", "4g", 0.1788, 0.3946, 0.6141], ["O", "4g", 0.254, 0.11, 0.1262], ["O", "4g", 0.2809, 0.1437, 0.8578], ["O", "4g", 0.3249, 0.3841, 0.4036]]}}, "notes_on_the_results": {"notes": ["Through its 6 O, Y shares edges with 2 Cr, and corners with 8 W. Through its 6 O, Cr shares edges with 2 Y, and corners with 8 W. Through its 6 O, W shares edges with 2 W, and corners with 4 Y and 4 Cr.", "Another structure of this formula, one from the Materials Project in space group P1, lies 38 meV per atom above the crystal.", "Occupations of the d shells' natural orbitals, out of 1 for each spin, with U = 1 eV on Cr and 3 eV on W: Cr, majority 0.98 × 3, 0.35, 0.33 and minority 0.22, 0.17, 0.08, 0.07, 0.06; W, majority 0.94, 0.38, 0.36, 0.32, 0.31 and minority 0.36, 0.34, 0.27, 0.24, 0.19.", "The electrons with a U may settle in several states, and this is the lowest that a search found in this cell.", "The band gap is indirect, from a point near k = (0.17, 0.5, −0.3) to a point near k = (0.22, 0, −0.61). Both edges of the gap belong to the majority spin. The least direct gap within one spin lies at a point near k = (0.25, 0, −0.62). Here k is in the reciprocal axes of the conventional cell.", "A U works against bonds between atoms of Mo or W, and favours moments in their place. In our tests the U stretched the Mo–Mo pairs of four halides 0.6 to 0.7 Å beyond their measured lengths, which r²SCAN alone missed by 0.2 to 0.3. It stretched two other crystals' by 0.2, and left several as they were. In this crystal, atoms of Mo or W have moments, and their polyhedra share edges or faces. Not all such neighbours really bond. But if these do, their moments, their couplings and the gap may be false, and a form with shorter bonds may be more stable. An oxide may also seem much more stable than it is: of 36 with such moments, the U lowered the energy above the hull in 28, and by over 100 meV per atom in 11."]}, "run_times": {"relaxation_and_ground_state": ["The learned potential PET-OMat, first guess at the structure, which DFT may not use (24 atoms): 10 s on 4 vCPUs (AMD EPYC).", "r²SCAN+U single point, 5 runs (24 atoms): from 16 s (24 k-points, spin-polarised, light settings) to 32 s (36 k-points, spin-polarised) on 4 vCPUs (AMD EPYC), summing to 1.9 min.", "r²SCAN+U single point, 31 runs (spin-polarised): from 11 s (24 atoms, 72 k-points, light settings) to 51 s (48 atoms, 36 k-points, light settings) on 16 vCPUs (AMD EPYC), summing to 15 min.", "r²SCAN+U search for the lowest filling of the orbitals, 2 runs (24 atoms, 12 k-points, spin-polarised, light settings): 18 s to 3.1 min each on 4 vCPUs (AMD EPYC).", "r²SCAN+U relaxation, 6 runs (spin-polarised): from 33 s (24 atoms, 75 k-points, 8 steps) to 55 s (48 atoms, 16 k-points, 8 steps) on 16 vCPUs (AMD EPYC), summing to 4.4 min.", "r²SCAN+U single point with band energies, 4 runs (24 atoms, spin-polarised): from 15 s (48 k-points, bands at 21 k-points) to 44 s (168 k-points, bands at 151 k-points) on 16 vCPUs (AMD EPYC), summing to 1.8 min.", "r²SCAN+U+SOC single point with band energies (24 atoms, 48 k-points, bands at 21 k-points): 47 s on 16 vCPUs (AMD EPYC).", "Together these used 6.1 vCPU-hours."]}}